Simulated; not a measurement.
{"formula": "Ba2MgAs2", "space_group": "Cmc2_1", "property": "point defect", "of": {"defect": "Mg on Ba's site", "site": ["Ba", "4a", 0, 0.0422, 0]}, "method": {"name": "HSE06 supercell at one k-point, with the atoms held where r²SCAN+rVV10 left them after a search in PBEsol, and corrected for its size", "program": "VASP 6.6.1, with our DFT code for the band gap and the permittivities, and pydefect 0.10.1 for the correction"}, "notes": ["Charges from +2 to −2 were calculated, in a supercell of 50 atoms whose images lie 12.1 Å apart. There, at one mean-value k-point, away from Γ, VASP relaxed 17 defect structures with PBEsol, and then, with r²SCAN+rVV10, the best at each charge that the defect held. A relaxation stops, often at its first step in the second functional, once it is predicted to gain under 4 meV more in the first or 8 meV in the second, and that gain is counted. One that runs out of steps may have up to 50 meV left. The size correction (after Kumagai and Oba) uses a static permittivity of 15.2 to 15.7 by axis. Of two sites it is on the one that is lowest at a charge of 0, by 0.78 eV in PBEsol. Its other charges were started only there, and on another site its levels may differ.", "VASP then ran HSE06 on one of the defect's structures and on the perfect cell, with the atoms held. Those are the states that were stable in r²SCAN or might become so, and the hybrid hasn't tested any other charge. The valence-band top is the perfect cell's highest level, moved by r²SCAN's step from its k-point to the true top, and the gap of 1.5 eV is HSE06's by our DFT code.", "An electron that might trap itself beside it wasn't sought. Only the nearest neighbours are listed, so longer bonds may be left out.", "The remaining notes are on the crystal's structure and ground state.", "The gap in r²SCAN+rVV10 is typically 20 to 30% too narrow, by our tests."], "caution": "Some of these results are doubtful; see the notes after them.", "values": {"host_band_gap_eV": 1.46, "stable_charges": [0], "transition_levels": []}, "structure": {"cell": {"a": 4.58, "b": 17.3, "c": 8.138}, "sites": [["Ba", "4a", 0, 0.0422, 0], ["Ba", "4a", 0, 0.2037, 0.3275], ["Mg", "4a", 0, 0.4072, 0.1411], ["As", "4a", 0, 0.168, 0.7135], ["As", "4a", 0, 0.4437, 0.8031]], "relaxed_in": "r²SCAN+rVV10", "starting_structure": "a calculated one from the Open Quantum Materials Database"}, "ground_state": {"method": "r²SCAN+rVV10", "program": "our DFT code", "energy_above_hull_meV_per_atom": 0, "magnetic_order": "none"}, "notes_on_the_results": {"notes": ["The defect is neutral at every Fermi level, with no level found in the gap. No positive state was found to be stable in the gap. No negative state was found to be stable in the gap.", "Counting from the valence-band top, the study from r²SCAN+rVV10's energies, in the same gap, has no level in the gap.", "At a charge of 0, it has 3 As at 2.67 to 2.70 Å and 4 Mg at 3.35 to 3.46 Å, where Ba had 5 As at 3.19 to 3.37 Å, 4 Mg at 3.47 to 3.81 Å and 1 Ba at 3.86 Å (of which 1 Ba is now 4.24 Å away and 2 As are now 3.92 to 3.94 Å away), and lies 0.8 Å off the site.", "Another form of this crystal is 2 meV per atom lower, so this one may be unstable to a distortion that this supercell can't hold."], "on_the_method": {"known_error": "This sort of defect wasn't checked systematically, but donors' levels deeper than 0.1 eV were 0.3 eV from measured ones on average, and anion vacancies' 0.5 eV."}}, "run_times": {"this_property": ["Our DFT code, r²SCAN single point, 2 runs (10 atoms): 12 s (36 k-points) and 25 s (144 k-points) on 4 vCPUs (AMD EPYC).", "Our DFT code, r²SCAN single point with band energies, 2 runs (10 atoms, 36 k-points): 18 s (bands at 17 k-points) and 36 s (bands at 62 k-points) on 4 vCPUs (AMD EPYC).", "Our DFT code, HSE06 single point with band energies (10 atoms, 48 k-points, bands at 2 k-points): 2.8 min on 16 vCPUs (AMD EPYC).", "Our DFT code, r²SCAN single point with band energies (10 atoms, 80 k-points, bands at 4 k-points): 18 s on 4 vCPUs (AMD EPYC).", "Our DFT code, r²SCAN DFPT Γ-point phonons, permittivity and Born charges with their ground state (10 atoms, 80 k-points, further k-points of its own for the field's response): 79 s on 16 vCPUs (AMD EPYC).", "pydefect, finite-size charge corrections, 16 runs: 2 to 4 s each on 4 vCPUs, summing to 36 s.", "Its runs, timed or not, include those on the perfect crystal, and the semilocal search for the defect's structures."]}}